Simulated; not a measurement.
{"formula": "ZnGaAl", "space_group": "I4mm", "property": "plasma frequency and Fermi velocity", "method": {"name": "r²SCAN", "program": "The DFT code and BoltzTraP2 26.3.1", "known_error": "In our tests on 28 metals, its plasma frequencies missed the measured ones by 13% in the median and were mostly too high, most of all in the magnets Fe and FeSn, at 1.7 and 2.6 times the measured."}, "notes": ["BoltzTraP2 interpolated the bands from 918 irreducible k-points. The sums over the Fermi surface are at 300 K, without spin–orbit coupling. The plasma frequency is Drude's, unscreened. All electrons are taken to have one mean free path λ, which isn't calculated. Correlations that make electrons heavier are left out."], "values": {"plasma_frequency_eV": 11.63, "rms_fermi_velocity_1e5_m_per_s": 15.8, "resistivity_times_mean_free_path_1e-16_ohm_m2": 6.03, "lowest_plasma_frequency_eV": 11.18, "highest_plasma_frequency_eV": 11.84, "resistivity_times_mean_free_path_along_best_axis_1e-16_ohm_m2": 5.88, "resistivity_times_mean_free_path_along_worst_axis_1e-16_ohm_m2": 6.37}, "structure": {"cell": {"a": 2.845, "c": 11.762}, "sites": [["Zn", "2a", 0, 0, 0], ["Ga", "2a", 0, 0, 0.332], ["Al", "2a", 0, 0, 0.6595]], "relaxed_in": "r²SCAN", "starting_structure": "a calculated one from the Alexandria database"}, "ground_state": {"method": "r²SCAN", "program": "dft", "energy_above_hull_meV_per_atom": 81, "magnetic_order": "none"}, "notes_on_the_results": {"notes": ["The plasma frequency is 11.84 eV in the ab plane and 11.18 along c, with a root mean square of 11.63. On their own k-mesh, these sums have 0.33 states per eV and atom at the Fermi level.", "The resistivity times λ is 5.88 × 10⁻¹⁶ Ω m² in the ab plane and 6.37 along c, with a harmonic mean of 6.03."]}, "run_times": {"this_property": ["r²SCAN single point with band energies, 5 runs (3 atoms, 1,125 k-points): from 9 s (bands at 157 k-points) to 14 s (bands at 918 k-points) on 4 vCPUs, summing to 54 s.", "BoltzTraP2, band interpolation and Boltzmann transport, 3 runs (3 atoms, 4 bands): from 8 s (157 irreducible k-points) to 13 s (918 irreducible k-points) on 4 vCPUs (AMD EPYC), summing to 31 s.", "Together these used 5.7 vCPU-minutes."]}}